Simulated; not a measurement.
{"formula": "Cu2CoF6", "space_group": "C2/m", "property": "magnetic ground state among collinear orders", "method": {"name": "r²SCAN+U (U = 3 eV on Cu and 2.3 eV on Co)", "program": "dft", "known_error": "On oxides and halides with a U in our tests, it told rightly whether a magnet has a net moment or is an antiferromagnet in 158 of 184, missed measured ordered moments by 0.3 μB on average, and gave an order to 10 of 11 that really have none. Its competing phases and elements may have used one too. Put on one zero, their energies agreed within 0.13 meV per atom in nine of ten, but about one magnetic run in fifty ended in another state."}, "notes": ["The moments are spins alone, and a site's is that within a sphere whose radius is about 0.4 of its atom's shortest bond.", "A label such as F3 counts that element's sites, in the structure's order.", "In our tests on five chlorides and bromides, the gap in r²SCAN with a U was up to 1.5 eV too narrow. We have tested no fluoride, whose gap may be several eV too narrow.", "Where Cu is beyond divalent, the gap and the moments can be false: r²SCAN with a U gave both to LaCuO₃, whose films are paramagnetic metals (Wang et al., arXiv:2504.07369, 2025)."], "caution": "Some of these results are doubtful; see the notes after them.", "structure": {"cell": {"a": 10.475, "b": 3.702, "c": 6.593, "beta": 122}, "sites": [["Cu", "4i", 0.1793, 0, 0.6262], ["Co", "2a", 0, 0, 0], ["F", "4i", -0.0041, 0, 0.6968], ["F", "4i", 0.2953, 0, 0.3846], ["F", "4i", 0.3652, 0, 0.9243]], "relaxed_in": "r²SCAN+U (U = 3 eV on Cu and 2.3 eV on Co)", "starting_structure": "a calculated one from the Alexandria database"}, "values": {"magnetic_order": "antiferromagnetic", "kind_of_order_is_decided_in_this_method": true, "net_moment_μB_per_formula_unit": 0.0, "site_moments_μB": {"Cu": [0.79, -0.79], "Co": [2.62, -2.62], "F3": [0.05, -0.05]}, "list_of_orders": [{"order": "the ground state's order (spins opposed in all of the Cu–Cu pairs at 3.19 Å, half at 3.35 Å, all of the Co–Cu pairs at 3.50 Å, all of the Cu–Cu pairs at 3.71 Å and none of the Co–Cu pairs at 3.83 Å)", "energy_meV_per_magnetic_atom": -21}, {"order": "spins opposed in none of the Cu–Cu pairs at 3.19 Å, half at 3.35 Å, all of the Co–Cu pairs at 3.50 Å, all of the Cu–Cu pairs at 3.71 Å and all of the Co–Cu pairs at 3.83 Å", "energy_meV_per_magnetic_atom": -21}, {"order": "spins opposed in none of the Cu–Cu pairs at 3.19 Å, half at 3.35 Å, none of the Co–Cu pairs at 3.50 Å, all of the Cu–Cu pairs at 3.71 Å and none of the Co–Cu pairs at 3.83 Å", "energy_meV_per_magnetic_atom": -16.0}, {"order": "Co opposed to Cu (spins opposed in none of the Cu–Cu pairs at 3.19 Å, none at 3.35 Å, all of the Co–Cu pairs at 3.50 Å, none of the Cu–Cu pairs at 3.71 Å and all of the Co–Cu pairs at 3.83 Å)", "energy_meV_per_magnetic_atom": -8.5}, {"order": "parallel spins", "energy_meV_per_magnetic_atom": 0}]}, "ground_state": {"method": "r²SCAN+U", "program": "dft", "energy_above_hull_meV_per_atom": 70}, "notes_on_the_results": {"notes": ["By their coarse meshes of k-points, the list's energies can be several meV off.", "Spins are opposed in all of the Cu–Cu pairs at 3.20 Å and in half at 3.32 Å. The pairs that F bridges at over 140° are Cu–F–Cu at 3.70 Å (161°), all opposed.", "This is the lowest state found from 14 collinear starts. The list's distances and energies, per Cu or Co atom, are from rougher runs with fewer k-points, on the structure relaxed from parallel spins. With the two compared states relaxed and with the full k-points, this state lies 25 meV per Cu or Co atom below parallel spins. The list leaves out further states, from −15.7 up.", "In its magnetic order, a distortion shifts atoms by up to 0.01 Å, which is averaged out in the structure that is given. Before that averaging, Co has 6 F (2 at 1.98, 2 at 2.20 and 2 at 2.23 Å).", "The electrons with a U may settle in several states, and this is the lowest that a search found in this cell."]}}